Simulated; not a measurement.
{"formula": "TlTbTe2", "space_group": "R-3m", "property": "phonon spectrum", "method": {"name": "harmonic phonons by finite displacements in r²SCAN+rVV10", "program": "Our DFT code for the forces and phonopy 4.13 for the interpolation, with our own scripts for the force constants and sums", "known_error": "In our tests of r²SCAN on insulators without moments, the highest optical frequency at Γ, without any longitudinal shift, was typically 1.3% from the measured one (91 crystals) and the entropy at 298 K 1.2% (62), with nine in ten within about 6 and 4%, but one soft polar mode was 30% too low."}, "notes": ["The force constants are from frozen waves at 4 distinct wavevectors, on a superlattice that is at least 8 Å across.", "The LO–TO splitting is from Born charges and ε∞ found by perturbation theory in our DFT code with r²SCAN.", "The optical frequencies at Γ are without the shift of the longitudinal modes.", "On a superlattice under 10 Å across the displacements may be off by 5% or more, since it has few of the long waves on which they rest.", "The sums over the modes are given whether or not the crystal survives to each temperature, and leave out anharmonicity and thermal expansion.", "The sums also lack the part of the 4f electrons that are held in the core.", "An instability between the calculated wavevectors could be missed, as could a weak one to a uniform strain.", "The Debye temperature is that of a Debye spectrum with the same mean frequency, and can lie far from the usual one, which rests on the sound waves.", "The dispersion's lines are in the reciprocal axes of the conventional cell, and run from Γ up to the wave that doubles the primitive cell. A point with * is interpolated, which is least sure for the lowest branches, and can make a real mode imaginary. At ζ = 0 the longitudinal modes have their shift for that direction. On a superlattice under 10 Å across, a low mode with * can be off by half or more, as one was in our test of HfVGe.", "Wavevectors q are in the reciprocal axes of the conventional cell.", "The vibrations are calculated without spin–orbit coupling, which can shift them with such heavy atoms.", "Our tests of these vibrations against measurement had no crystal with a partly filled 4f shell in the core.", "The remaining notes are on the crystal's structure and ground state.", "Tb is calculated as trivalent, with its 4f electrons held in the core, so their moment and levels are left out. Its PAW file is pslibrary's, regenerated with an added f projector that was set by agreement with VASP.", "Without spin–orbit coupling, a narrow gap in r²SCAN+rVV10 of a compound of Sb, Te, Hg or Tl can be too wide as well as too narrow.", "With spin–orbit coupling a gap in r²SCAN+rVV10 is usually too narrow, so it needn't be nearer the real one than the gap without.", "The ground state's values with spin–orbit coupling are our DFT code's without it, plus the changes that VASP finds in r²SCAN, since our DFT code can't add it with our PAW files that hold 4f electrons in the core."], "caution": "The crystal's structure or ground state is in some doubt; see the notes after the results.", "structure": {"cell": {"a": 4.416, "c": 24.267}, "sites": [["Tl", "3a", 0, 0, 0], ["Tb", "3b", 0, 0, 0.5], ["Te", "6c", 0, 0, 0.2388]], "relaxed_in": "r²SCAN+rVV10", "starting_structure": "a calculated one from the Materials Project"}, "values": {"has_imaginary_modes": false, "highest_frequency_cm-1": 161, "optical_frequencies_at_gamma_cm-1": [44, 44, 63, 97, 97, 106, 106, 120, 143], "highest_longitudinal_frequency_at_gamma_cm-1": 161, "frequencies_at_zone_boundary_cm-1": {"q = (0, 1/2, 1)": [32, 32, 40, 60, 60, 87, 96, 103, 106, 116, 119, 131], "q = (0, 0, 3/2)": [34, 34, 34, 34, 49, 62, 95, 95, 108, 108, 124, 160], "q = (1/2, 0, 1/2)": [37, 40, 49, 57, 58, 83, 91, 94, 108, 118, 119, 141]}, "dispersion_cm-1": {"(ζ, 0, 0)": {"ζ = 0": [0, 0, 0, 44, 47, 63, 97, 97, 106, 120, 143, 150], "ζ = 3/8*": [36, 41, 43, 57, 57, 81, 92, 99, 109, 115, 119, 142], "ζ = 3/4*": [28, 33, 43, 51, 59, 72, 92, 107, 109, 115, 129, 135], "ζ = 9/8*": [29, 34, 41, 43, 47, 63, 93, 98, 109, 115, 126, 152], "ζ = 3/2": [32, 32, 40, 60, 60, 87, 96, 103, 106, 116, 119, 131]}, "(ζ, ζ, 0)": {"ζ = 0": [0, 0, 0, 44, 47, 63, 97, 97, 106, 120, 143, 150], "ζ = 1/6*": [32, 39, 41, 56, 60, 71, 93, 94, 112, 114, 129, 140], "ζ = 1/4*": [37, 39, 40, 55, 72, 80, 93, 94, 113, 117, 125, 129], "ζ = 1/3*": [38, 41, 42, 53, 81, 82, 96, 96, 105, 117, 124, 124], "ζ = 1/2": [32, 32, 40, 60, 60, 87, 96, 103, 106, 116, 119, 131]}, "(0, 0, ζ)": {"ζ = 0": [0, 0, 0, 44, 44, 85, 97, 97, 106, 106, 120, 161], "ζ = 3/8*": [10, 10, 14, 44, 44, 83, 97, 97, 107, 107, 120, 161], "ζ = 3/4*": [20, 20, 28, 42, 42, 77, 96, 96, 107, 107, 122, 161], "ζ = 9/8*": [28, 28, 39, 39, 41, 68, 95, 95, 108, 108, 124, 160], "ζ = 3/2": [34, 34, 34, 34, 49, 62, 95, 95, 108, 108, 124, 160]}}, "density_of_states": {"bin_width_cm-1": 10, "percent_of_modes": [0, 0, 2, 14, 11, 9, 6, 4, 4, 15, 5, 16, 6, 6, 2, 0, 0]}, "mean_frequency_cm-1": 82, "mean_frequency_by_element_cm-1": {"Tl": 44, "Tb": 94, "Te": 95}, "debye_temperature_of_the_mean_frequency_K": 157, "widest_gap_cm-1": 0, "zero_point_energy_meV_per_atom": 15.2, "vibrational_free_energy_meV_per_atom": {"50 K": 13, "100 K": 3, "200 K": -32, "298 K": -79, "600 K": -269, "1000 K": -580}, "vibrational_entropy_J_per_K_mol_atoms": {"50 K": 11.7, "100 K": 25.1, "200 K": 41.2, "298 K": 51.0, "600 K": 68.3, "1000 K": 81.0}, "isochoric_heat_capacity_J_per_K_mol_atoms": {"50 K": 16.0, "100 K": 21.9, "200 K": 24.1, "298 K": 24.6, "600 K": 24.8, "1000 K": 24.9}, "isochoric_specific_heat_at_298_K_J_per_g_K": 0.159, "mean_on_site_force_constant_N_per_m": {"Tl": 25, "Tb": 94, "Te": 73}, "rms_displacement_along_one_axis_at_298_K_Å": {"Tl": 0.15, "Tb": 0.1, "Te": 0.101}, "rms_displacement_along_one_axis_at_0_K_Å": {"Tl": 0.045, "Tb": 0.037, "Te": 0.04}, "rms_displacement_by_axis_at_298_K_Å": {"Tl": {"c": 0.145, "perpendicular to c": 0.152}, "Tb": {"c": 0.111, "perpendicular to c": 0.094}, "Te": {"c": 0.105, "perpendicular to c": 0.099}}}, "ground_state": {"method": "r²SCAN+rVV10", "program": "our DFT code", "energy_above_hull_meV_per_atom": 0, "magnetic_order_without_4f_moments": "none"}, "notes_on_the_results": {"notes": ["The zone's boundary is listed only where a wave doubles the cell. The softest mode there has 80% of its kinetic energy on Tl and 13% on Te, and moves the atoms mostly perpendicular to c. Tl moves furthest.", "The spectrum has no gap wider than 6 cm⁻¹.", "The remaining notes are on the crystal's structure and ground state.", "The ground state's band edges weren't searched for again with spin–orbit coupling, so its gap with that may be too wide."]}, "run_times": {"this_property": ["Our DFT code, r²SCAN+rVV10 single point (4 atoms, 400 k-points): 6 s on 4 vCPUs (AMD EPYC).", "Our DFT code, r²SCAN+rVV10 single point, 18 runs: from 9 s (4 atoms, 400 k-points) to 25 s (8 atoms, 200 k-points) on 16 vCPUs (AMD EPYC), summing to 5.3 min.", "Our DFT code, r²SCAN DFPT permittivity and Born charges with their ground state (4 atoms, 108 k-points, 864-point k-mesh for the field's response in a reduced basis, 1,176-point k-mesh for the sum of the electric susceptibility): 2.3 min on 4 vCPUs (AMD EPYC).", "phonopy, phonon spectrum and thermal properties from given force constants (4 atoms): 2 s on 4 vCPUs (Intel Xeon).", "phonopy, phonon density of states from given force constants (4 atoms): 2 s on 4 vCPUs (Intel Xeon).", "phonopy, phonon dispersion from given force constants (4 atoms): 1 s on 4 vCPUs (Intel Xeon).", "Together these used 95 vCPU-minutes."]}}